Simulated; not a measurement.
{"formula": "TaCoNi6", "space_group": "P4/mmm", "property": "magnetic ground state among collinear orders", "method": {"name": "r²SCAN", "program": "dft", "known_error": "On metals of V to Ni other than oxides and halides in our tests, it told rightly whether a magnet has a net moment or is an antiferromagnet in 82 of 96, made strong magnets' net moments 14% too large on average, and gave moments to 13 of 22 that have no magnetic order. Its competing phases and elements may have used any of our builds. Put on one zero, their energies agreed within 0.13 meV per atom in nine of ten, but about one magnetic run in fifty ended in another state."}, "notes": ["The moments are spins alone, and a site's is that within a sphere whose radius is about 0.4 of its atom's shortest bond.", "A label such as Ni1 counts that element's sites, in the structure's order.", "The values with spin–orbit coupling rest on a further run, with no atom moved and the spins started along c. All the others leave it out.", "r²SCAN puts the magnetic metals Cr, Fe and Co too low in energy beside many of their compounds, so one that has been made can seem unstable, most of all where that element is among its competing phases.", "Plain r²SCAN's moments in the antiferromagnetic metals that we tested were about right where the measured ones are large, but 1 to 2 μB too high where those are about 2 μB or less. Plain r²SCAN also gives moments, small or large, to many metals that have no magnetic order."], "caution": "Some of these results are doubtful; see the notes after them.", "structure": {"cell": {"a": 5.067, "c": 3.539}, "sites": [["Ta", "1a", 0, 0, 0], ["Co", "1c", 0.5, 0.5, 0], ["Ni", "2f", 0, 0.5, 0], ["Ni", "4k", 0.2549, 0.2549, 0.5]], "relaxed_in": "r²SCAN", "starting_structure": "a calculated one from the Alexandria database"}, "values": {"magnetic_order": "antiferromagnetic", "kind_of_order_is_decided_in_this_method": true, "net_moment_μB_per_formula_unit": 0.0, "site_moments_μB": {"Co": [2.15, -2.15], "Ni1": [0.28, -0.28, 0.0], "Ni2": [0.2, -0.2]}, "with_spin_orbit": {"sizes_of_spin_moments_μB": {"Co": 2.15, "Ni": {"from": 0.0, "to": 0.27}}}, "without_it_on_the_same_k_points": {"sizes_of_spin_moments_μB": {"Co": 2.15, "Ni": {"from": 0.0, "to": 0.27}}}, "list_of_orders": [{"order": "the ground state's order (spins opposed in none of the Co–Co pairs at 3.57 Å and half at 5.04 Å)", "energy_meV_per_magnetic_atom": -57}, {"order": "spins opposed in half of the Co–Co pairs at 3.57 Å and half at 5.04 Å", "energy_meV_per_magnetic_atom": -49}, {"order": "spins opposed in none of the Co–Co pairs at 3.57 Å and all at 5.04 Å", "energy_meV_per_magnetic_atom": -44}, {"order": "spins opposed in all of the Co–Co pairs at 3.57 Å and all at 5.04 Å", "energy_meV_per_magnetic_atom": -28}, {"order": "parallel spins", "energy_meV_per_magnetic_atom": 0}]}, "ground_state": {"method": "r²SCAN", "program": "dft", "energy_above_hull_meV_per_atom": 48}, "notes_on_the_results": {"notes": ["By their coarse meshes of k-points, the list's energies can be several meV off.", "Spins are parallel out to 3.54 Å, and opposed in half of the Co–Co pairs at 5.07 Å and in half at 6.18 Å. The spins form alternating (100) layers, 5.1 Å apart.", "This is the lowest state found from nine collinear starts. The list's distances and energies, per Co, are from rougher runs with fewer k-points, on the structure relaxed from parallel spins. With the two compared states relaxed and with the full k-points, this state lies 64 meV per Co below parallel spins. The list leaves out further states, from −18.3 up."]}}